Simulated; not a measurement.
{"material": "Pb(001) on W-ended WC(0001) (tungsten carbide structure)", "family": "metal films on conducting carbides and nitrides", "design": {"metal": "Pb(001)", "substrate": "WC(0001):W"}, "interface": "Pb(001) on W-ended WC(0001) (tungsten carbide structure)", "metal_structure": "fcc", "model": "A clean film on a clean face, at 0 K. It is strained to a common cell with at least six of its atoms to a layer, and never to a smaller one or a multiple of that, even where the two lattices match, so it usually meets the face at many different sites. The work of adhesion is the work to part them, or twice the metal's surface energy if that is less. The contact angle follows from it by the Young–Dupré equation.", "method": "r²SCAN+rVV10 with PAW at 450 eV, in the DFT code. The learned potential PET-MAD searched for the face's reconstruction and the film's placing, and DFT relaxed the lowest that it found, with the ceramic's lower half held and the film's outer layers rigid. There is no dipole correction. Each material's crystal and surface energy, and an insulator's band edges, were calculated once beforehand, and aren't among this design's timed runs.", "check_against_measurements": {"summary": "The work of adhesion was compared with published wetting, mostly read at second hand (Samsonov 1980, Xiao 1996, Nicholas 1998, Frage 2002, and others). Nearly all is of liquid drops, whose works were divided by 0.78, the median ratio of the liquids' measured tensions to the calculated surface energies. Only six pairs on these crystals were scored, too few for a verdict. Changes between Ag, Cu, Co and Ni on TiN were 0.89 J/m² off, against 1.68 for predicting none. The one change of substrate was 2.7 J/m² off, against a single doubtful angle for Co on ZrN, so the least change is supported only for a change of metal. On TiN and TiC, Ag, Cu, Co and Sn came out 0.5 to 1.2 J/m² too high. Pairs that reacted in the laboratory or were disputed were left out, though some are allowed here, such as Co on TiC. The angle was not scored, and the height is unchecked. Those six are all on the rock salt structure. Two that were found later, Cu on Mo₂C and Ag on Ti₂SnC, were missed by 0.1 and 0.2 J/m². The second was calculated to wet fully, so its value is just twice silver's surface energy. The other structures are unchecked, as are films of Sb, Bi and compounds.", "properties": {"work of adhesion": {"bar": "missed, with an error in a change of 1.30 J/m² where at most 0.45 was allowed, on 4 independent changes where 8 were needed", "least_change_taken_as_resolved": "1.5 J/m²"}}}, "work_of_adhesion_J_per_m2": 0.93, "work_to_part_J_per_m2": 2.19, "work_to_part_before_sides_relax_J_per_m2": 2.34, "work_to_part_by_PET_MAD_J_per_m2": 2.12, "given_back_as_sides_relax_J_per_m2": {"film": 0.14, "ceramic": 0.01}, "contact_angle_degrees": 0, "metal_surface_energy_J_per_m2": 0.47, "ceramic_surface_energy_mean_of_both_faces_J_per_m2": 5.39, "first_layer_above_highest_ceramic_atom_angstrom": 2.49, "first_layer_to_nearest_ceramic_atom": {"Pb–W": {"least_angstrom": 2.87, "mean_angstrom": 2.89, "film_atoms": 8, "film_atoms_near_the_least": 8, "near_means_within_angstrom": 0.35}, "Pb–C": {"least_angstrom": 3.82, "mean_angstrom": 3.96, "film_atoms": 8, "film_atoms_near_the_least": 8, "near_means_within_angstrom": 0.35}}, "in_the_top_angstrom_of_a_cell_of_the_bare_face": "1 W", "area_angstrom2": 102.4, "film_principal_strains": [0.0268, 0.0163], "angle_as_laid_between_film_shortest_in_plane_bond_and_face_shortest_repeat_degrees": 15.3, "k_mesh": [5, 2, 1], "structure_relaxed_by_PET_MAD": {"cell_angstrom": [[4.36, 2.517, 0.0], [-10.173, 17.621, 0.0], [0.0, 0.0, 27.865]], "elements": ["W", "W", "W", "W", "W", "W", "W", "W", "W", "W", "W", "W", "W", "W", "C", "C", "C", "C", "C", "C", "C", "C", "C", "C", "C", "C", "C", "C", "W", "W", "W", "W", "W", "W", "W", "W", "W", "W", "W", "W", "W", "W", "C", "C", "C", "C", "C", "C", "C", "C", "C", "C", "C", "C", "C", "C", "W", "W", "W", "W", "W", "W", "W", "W", "W", "W", "W", "W", "W", "W", "C", "C", "C", "C", "C", "C", "C", "C", "C", "C", "C", "C", "C", "C", "Pb", "Pb", "Pb", "Pb", "Pb", "Pb", "Pb", "Pb", "Pb", "Pb", "Pb", "Pb", "Pb", "Pb", "Pb", "Pb", "Pb", "Pb", "Pb", "Pb", "Pb", "Pb", "Pb", "Pb", "Pb", "Pb", "Pb", "Pb", "Pb", "Pb", "Pb", "Pb"], "positions_angstrom": [[-8.692, 15.096, 12.282], [-7.273, 17.622, 12.283], [-7.271, 12.571, 12.288], [-5.81, 15.131, 12.285], [-5.805, 10.059, 12.285], [-4.384, 12.576, 12.296], [-4.362, 7.568, 12.286], [-2.887, 10.076, 12.279], [-2.924, 5.031, 12.29], [-1.468, 7.533, 12.294], [-1.441, 2.538, 12.281], [0.022, 5.018, 12.286], [-0.022, -0.018, 12.295], [1.456, 2.512, 12.283], [-4.352, 15.946, 10.903], [-7.257, 15.949, 10.899], [-2.917, 13.415, 10.912], [-5.822, 13.428, 10.914], [-1.442, 10.914, 10.895], [-4.356, 10.905, 10.909], [-0.013, 8.388, 10.914], [-2.905, 8.394, 10.908], [1.46, 5.875, 10.906], [-1.457, 5.862, 10.914], [2.903, 3.362, 10.911], [0.012, 3.36, 10.897], [-5.81, 18.451, 10.912], [1.44, 0.832, 10.909], [-8.719, 15.105, 9.468], [-7.268, 17.621, 9.468], [-7.268, 12.585, 9.47], [-5.812, 15.104, 9.468], [-5.814, 10.07, 9.468], [-4.362, 12.586, 9.472], [-4.359, 7.551, 9.468], [-2.906, 10.07, 9.466], [-2.909, 5.034, 9.472], [-1.455, 7.55, 9.472], [-1.452, 2.518, 9.467], [0.0, 5.036, 9.469], [-0.002, -0.001, 9.472], [1.454, 2.516, 9.467], [-4.36, 15.943, 8.089], [-7.267, 15.943, 8.089], [-2.907, 13.425, 8.089], [-5.813, 13.425, 8.089], [-1.453, 10.908, 8.089], [-4.36, 10.908, 8.089], [0.0, 8.391, 8.089], [-2.907, 8.391, 8.089], [1.453, 5.874, 8.089], [-1.453, 5.874, 8.089], [2.907, 3.356, 8.089], [0.0, 3.356, 8.089], [-5.813, 18.46, 8.089], [1.453, 0.839, 8.089], [-4.363, 17.622, 6.59], [-7.27, 17.622, 6.59], [-2.91, 15.105, 6.59], [-5.816, 15.105, 6.59], [-1.456, 12.587, 6.59], [-4.363, 12.587, 6.59], [-0.003, 10.07, 6.59], [-2.91, 10.07, 6.59], [1.45, 7.553, 6.59], [-1.456, 7.553, 6.59], [2.904, 5.036, 6.59], [-0.003, 5.036, 6.59], [4.357, 2.518, 6.59], [1.45, 2.518, 6.59], [-4.367, 15.944, 5.5], [-7.273, 15.944, 5.5], [-2.913, 13.426, 5.5], [-5.82, 13.426, 5.5], [-1.46, 10.909, 5.5], [-4.367, 10.909, 5.5], [-0.007, 8.392, 5.5], [-2.913, 8.392, 5.5], [1.447, 5.874, 5.5], [-1.46, 5.874, 5.5], [2.9, 3.357, 5.5], [-0.007, 3.357, 5.5], [-5.82, 18.461, 5.5], [1.447, 0.84, 5.5], [1.924, 4.106, 14.852], [5.648, 3.319, 14.845], [-0.348, 8.609, 14.847], [2.976, 7.768, 14.856], [-2.923, 13.111, 14.846], [0.266, 11.973, 14.856], [-5.685, 17.375, 14.853], [-2.072, 16.402, 14.856], [4.452, 5.569, 17.422], [3.598, 2.134, 17.391], [1.96, 9.992, 17.401], [1.036, 6.534, 17.414], [-0.585, 14.414, 17.395], [-1.542, 10.912, 17.428], [-3.164, 18.783, 17.419], [-4.057, 15.334, 17.415], [2.264, 4.304, 19.888], [5.716, 3.36, 19.888], [-0.279, 8.71, 19.888], [3.173, 7.766, 19.888], [-2.822, 13.115, 19.888], [0.629, 12.171, 19.888], [-5.366, 17.52, 19.888], [-1.914, 16.576, 19.888], [4.444, 5.563, 22.365], [3.536, 2.102, 22.365], [1.901, 9.968, 22.365], [0.992, 6.507, 22.365], [-0.642, 14.374, 22.365], [-1.551, 10.912, 22.365], [-3.186, 18.779, 22.365], [-4.094, 15.317, 22.365]]}, "structure_relaxed_by_DFT": {"cell_angstrom": [[4.36, 2.517, 0.0], [-10.173, 17.621, 0.0], [0.0, 0.0, 27.865]], "elements": ["W", "W", "W", "W", "W", "W", "W", "W", "W", "W", "W", "W", "W", "W", "C", "C", "C", "C", "C", "C", "C", "C", "C", "C", "C", "C", "C", "C", "W", "W", "W", "W", "W", "W", "W", "W", "W", "W", "W", "W", "W", "W", "C", "C", "C", "C", "C", "C", "C", "C", "C", "C", "C", "C", "C", "C", "W", "W", "W", "W", "W", "W", "W", "W", "W", "W", "W", "W", "W", "W", "C", "C", "C", "C", "C", "C", "C", "C", "C", "C", "C", "C", "C", "C", "Pb", "Pb", "Pb", "Pb", "Pb", "Pb", "Pb", "Pb", "Pb", "Pb", "Pb", "Pb", "Pb", "Pb", "Pb", "Pb", "Pb", "Pb", "Pb", "Pb", "Pb", "Pb", "Pb", "Pb", "Pb", "Pb", "Pb", "Pb", "Pb", "Pb", "Pb", "Pb"], "positions_angstrom": [[-8.696, 15.105, 12.271], [-7.271, 17.615, 12.277], [-7.281, 12.573, 12.278], [-5.804, 15.128, 12.272], [-5.798, 10.059, 12.276], [-4.394, 12.577, 12.279], [-4.359, 7.574, 12.274], [-2.885, 10.08, 12.266], [-2.933, 5.029, 12.278], [-1.478, 7.528, 12.279], [-1.438, 2.538, 12.27], [0.025, 5.029, 12.272], [-0.03, -0.018, 12.277], [1.448, 2.526, 12.276], [-4.353, 15.953, 10.917], [-7.256, 15.946, 10.914], [-2.916, 13.413, 10.93], [-5.824, 13.431, 10.923], [-1.445, 10.913, 10.909], [-4.35, 10.906, 10.919], [-0.016, 8.392, 10.929], [-2.903, 8.403, 10.918], [1.466, 5.874, 10.917], [-1.456, 5.861, 10.925], [2.905, 3.367, 10.92], [0.008, 3.364, 10.912], [-5.808, 18.452, 10.921], [1.44, 0.834, 10.931], [-8.718, 15.105, 9.462], [-7.268, 17.622, 9.464], [-7.267, 12.585, 9.465], [-5.812, 15.105, 9.462], [-5.813, 10.07, 9.463], [-4.362, 12.586, 9.466], [-4.359, 7.552, 9.462], [-2.905, 10.071, 9.46], [-2.909, 5.035, 9.465], [-1.455, 7.551, 9.466], [-1.451, 2.519, 9.461], [0.001, 5.036, 9.462], [-0.001, -0.0, 9.466], [1.454, 2.517, 9.464], [-4.36, 15.943, 8.089], [-7.267, 15.943, 8.089], [-2.907, 13.425, 8.089], [-5.813, 13.425, 8.089], [-1.453, 10.908, 8.089], [-4.36, 10.908, 8.089], [0.0, 8.391, 8.089], [-2.907, 8.391, 8.089], [1.453, 5.874, 8.089], [-1.453, 5.874, 8.089], [2.907, 3.356, 8.089], [0.0, 3.356, 8.089], [-5.813, 18.46, 8.089], [1.453, 0.839, 8.089], [-4.363, 17.622, 6.59], [-7.27, 17.622, 6.59], [-2.91, 15.105, 6.59], [-5.816, 15.105, 6.59], [-1.456, 12.587, 6.59], [-4.363, 12.587, 6.59], [-0.003, 10.07, 6.59], [-2.91, 10.07, 6.59], [1.45, 7.553, 6.59], [-1.456, 7.553, 6.59], [2.904, 5.036, 6.59], [-0.003, 5.036, 6.59], [4.357, 2.518, 6.59], [1.45, 2.518, 6.59], [-4.367, 15.944, 5.5], [-7.273, 15.944, 5.5], [-2.913, 13.426, 5.5], [-5.82, 13.426, 5.5], [-1.46, 10.909, 5.5], [-4.367, 10.909, 5.5], [-0.007, 8.392, 5.5], [-2.913, 8.392, 5.5], [1.447, 5.874, 5.5], [-1.46, 5.874, 5.5], [2.9, 3.357, 5.5], [-0.007, 3.357, 5.5], [-5.82, 18.461, 5.5], [1.447, 0.84, 5.5], [1.871, 4.145, 14.782], [5.717, 3.365, 14.749], [-0.349, 8.64, 14.764], [2.979, 7.646, 14.776], [-2.878, 13.126, 14.757], [0.244, 11.937, 14.78], [-5.682, 17.274, 14.782], [-2.203, 16.476, 14.779], [4.455, 5.544, 17.355], [3.662, 2.17, 17.178], [1.991, 9.982, 17.221], [1.012, 6.572, 17.28], [-0.567, 14.455, 17.199], [-1.57, 10.911, 17.365], [-3.193, 18.817, 17.346], [-4.034, 15.303, 17.311], [2.225, 4.284, 19.722], [5.677, 3.34, 19.722], [-0.318, 8.689, 19.722], [3.133, 7.745, 19.722], [-2.862, 13.095, 19.722], [0.59, 12.151, 19.722], [-5.405, 17.5, 19.722], [-1.953, 16.556, 19.722], [4.405, 5.543, 22.199], [3.497, 2.082, 22.199], [1.862, 9.948, 22.199], [0.953, 6.487, 22.199], [-0.682, 14.353, 22.199], [-1.59, 10.892, 22.199], [-3.225, 18.758, 22.199], [-4.133, 15.297, 22.199]]}, "work_of_adhesion_is_capped": "The calculated work to part is larger than the metal's own work of cohesion, so the work of adhesion is the latter. The work to part is the interface's, and a margin of under about 0.1 J/m² doesn't settle which would break first.", "run_times": ["search of a film's placings with PET-MAD (116 atoms): 70 s on 16 vCPUs (AMD EPYC).", "r²SCAN+rVV10 relaxation of a slab, 5 runs (32 to 116 atoms): 71 to 487 s each on 16 vCPUs (AMD EPYC, Intel Xeon)."]}